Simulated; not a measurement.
{"property": "core-level binding energies and their shifts (XPS)", "surface": "hydroxylated monoclinic ZrO₂(-111), with 4.5 bridging OH per nm²", "species": "TaCl5 (tantalum pentachloride), adsorbed whole. Its Ta is bonded to 1 O of the surface; 1 of its Cl is bonded to 1 Zr of the surface. It accepts 3 hydrogen bonds. Within the slab 1 O–H bond opened and 1 O–H bond formed.", "structure_from": "r²SCAN+rVV10 in our DFT code relaxed it, after a search with a learned potential. It's the lowest structure found in which the adsorbate stays whole, and its reactions, which may lead lower, weren't searched for. In that functional it lies at -2.95 eV from the clean slab and the free adsorbate.", "series": ["Core levels after adsorption of compounds of Ta on hydroxylated monoclinic ZrO₂(-111), with 4.5 bridging OH per nm², changing the ligands", "Core levels after adsorption of the compounds MCl5 on hydroxylated monoclinic ZrO₂(-111), with 4.5 bridging OH per nm², changing the central atom M", "Core levels after adsorption of TaCl5 on hydroxylated crystalline oxides, changing the oxide", "Core levels after adsorption of TaCl5 on monoclinic ZrO₂(-111), changing how the surface is ended"], "slab": "The slab was cut from the bulk crystal, with 3 trilayers, of which the lowest is held. Water was split on it, at places that were sought with the learned potential PET-MAD and ranked in r²SCAN+rVV10. Its back has the same ending, which is held too. Here its cell has 12 H, 78 O, 36 Zr, Ta and 5 Cl in all, on 1.33 nm², which makes 0.75 of the added species per nm². Every OH bridges two Zr, whereas half of those on the like face of HfO₂ are terminal, so the two differ in their sites as well as their cation.", "definition": "A binding energy is the energy that takes one electron out of that atom's core shell, with the other electrons relaxed and the nuclei held, as in the main line of an X-ray photoelectron spectrum (XPS). It counts from the clean face's vacuum level, with the substrate's own lines held where they are on the clean face, as spectra are aligned in practice. A measured spectrum counts from the sample's Fermi level, and so lies several eV lower, so it's the distances between the lines here, the substrate's included, that compare with one. A shift is this line less the other, so that a positive one is a higher binding energy. Its initial-state part is the change in the depth of the shell's Kohn–Sham level without a hole, and its final-state part is the rest, which is negative where the hole is better screened. Satellites, multiplets and vibrations are left out.", "method": "Plane-wave PAW DFT in VASP 6.6.1, in r²SCAN, HSE06 and PBEsol, all on that one structure, with a cutoff of 450 eV, real-space projectors, Gaussian smearing of 0.05 eV, the Γ point, and the Coulomb kernel cut off across the vacuum. The PAW files are H, O, Zr_sv, Ta_pv and Cl_GW. Each energy is the difference of two self-consistent total energies, with and without the hole (ΔSCF). The hole is spherical and has no spin, and the rest of the core is frozen. The runs have no spin. The electron leaves the slab. Our own classical correction turns the thin slab, with a hole in every cell, into a thick solid with one hole. It treats the hole as a charge in a layered dielectric (after Komsa and Pasquarello, Phys. Rev. Lett. 110, 095505, 2013), whose permittivity is the slab's own answer to a field in r²SCAN. With a hole the bands' fillings are held, with few or no empty bands, so VASP's warnings of too few bands and of their order are expected. The energy is minimised until a step gains under 3 meV, or for at most 16 steps (twice, if those still gain over 30), in PBEsol from the ground state's orbitals, and then in each other functional from the last one's. That aims at the state which grows out of the ground state, though where the hole pulls an empty level down, electrons can drift into it. Charges are Bader's, from critic2, and count the hole's own. They're only a rough guide to a shift, since a hole makes its atom's basin swell, and the border between two atoms of one element moves easily. So a species' gain of Bader electrons overstates what the hole draws from the slab, most of all where its atom is bonded to the surface. A bond here is a distance within about 0.4 Å of the sum of two covalent radii.", "scale": "The calculation gives only differences, so each functional is made to match one measured line of each element, which no shift depends on: Ta 4f7/2 at 21.6 eV from the Fermi level in tantalum (as given by the X-Ray Data Booklet), with HSE06 made to match r²SCAN on TaCl5 gas instead; Cl 2p3/2 at 207.39 eV in HCl gas (as given by Beach, 1985); Zr 3d5/2 at 178.8 eV from the Fermi level in zirconium (as given by the X-Ray Data Booklet), with HSE06 made to match r²SCAN on ZrCl4 gas instead; O 1s at 539.9 eV in H2O gas (as given by Ozaki et al., 2016). ", "known_errors": "Our lab check was on OH, water and small molecules on oxides, half of them on TiO₂. r²SCAN missed 14 measured shifts between two lines of one element in one sample by 0.30 eV on average, or 11% of their mean size (HSE06 by 0.31 eV and PBEsol by 0.29 eV), and by 1.1 at most, and had the right sign in 14 of the 14 of 0.2 eV or more. It missed 4 distances between lines of unlike elements by 0.34 eV on average, or 0.16% (HSE06 by 0.26 eV and PBEsol by 0.53 eV), and by 0.5 at most. That met our own marks. It had no case like this one, with such a species on this sort of substrate, so these values' errors may be larger. A transition metal's own line in a compound is less sure: r²SCAN missed 6 measured shifts of Ti, Cr, Fe and Co between gases by 0.45 eV on average, or 18% (HSE06 by 0.30 eV). The scale of Ta and Zr is set in a metallic crystal, and carries over to other materials less well. On such scales r²SCAN's binding energies of gases were off from measurements by -0.1 to +0.1 eV for Sn, -1.2 to -0.3 eV for Ti, -1.1 to -0.3 eV for Cr, +0.3 to +0.4 eV for Fe and +0.2 to +0.9 eV for Co (at most 0.3%), and no other element was tested. A distance between such a line and another element's has that error too, and shifts between like compounds should be surer. On the molecules by which we chose the PAW files, r²SCAN's shifts differed on average from those of all-electron PySCF, whose whole core relaxes, by 0.19 eV for Ta (6%; 3 molecules; 0.07 eV in the final-state part alone), 0.09 eV for Cl (3%; 7 molecules; 0.03 eV in the final-state part alone), 0.05 eV for Zr (2%; 4 molecules; 0.05 eV in the final-state part alone) and 0.03 eV for O (2%; 8 molecules; 0.05 eV in the final-state part alone). In tests on a few insulators and semiconductors, a line moved by 0.03 eV on average and 0.16 at most with the holes twice as far apart, at the same coverage (21 holes, in PBEsol); by 0.03 eV on average and 0.10 at most with a thicker slab (9 holes, in PBEsol); by 0.01 eV on average and 0.08 at most with a finer k-mesh (15 holes, in PBEsol); by 0.03 eV on average and 0.13 at most with a cutoff of 600 eV and exact projectors (9 holes, in r²SCAN). Between our thin slabs of one compound, the distance of the substrate's own lines from each other varies by up to about 0.4 eV (0.7 in SrTiO₃). No shift of a surface species from a free molecule was checked against measurements, and such a one also has the error of the face's vacuum level. The lines are for this coverage, and include the field of the species in the other cells. In three PBEsol tests outside metals, a quarter of the coverage moved a line by 0.14 to 0.37 eV, or 14 to 27% of the species' change to the vacuum level. A line also depends on its structure: bonds 0.02 Å shorter moved one molecule's Hf 4f by 0.22 eV.", "substrate": {"about": "Its own lines are of a hole on one atom near the clean slab's middle, which is only 5 Å under its outermost atoms, moved by their initial-state shifts to the mean of that element's atoms there.", "binding_energy_eV": {"Zr 3d5/2": {"r²SCAN": 186.1, "HSE06": 186.12, "PBEsol": 185.78}, "O 1s": {"r²SCAN": 534.66, "HSE06": 534.63, "PBEsol": 534.83}}, "standard_deviation_of_those_atoms'_levels_in_r²SCAN_eV": {"Zr": 0.05, "O": 0.22}, "electronic_permittivity_in_the_slab's_middle_in_r²SCAN": 4.9, "change_of_the_vacuum_level_from_the_clean_face's_in_r²SCAN_eV": 1.2}, "lines": [{"line": "Ta 4f7/2", "atom": "Ta1", "which_is": "Ta in TaCl5, bonded to 5 Cl, and to O of the surface", "atoms_like_it_with_itself": 1, "bond_lengths_ang": {"Cl": [2.34, 2.35, 2.39, 2.42, 2.53], "surface O": [1.83]}, "height_over_the_clean_face's_outermost_heavy_atom_ang": 1.7, "binding_energy_eV": {"r²SCAN": 31.27, "HSE06": 31.33, "PBEsol": 30.65}, "shifts": [{"from": "free TaCl5's Ta bonded to 5 Cl", "eV": {"r²SCAN": -2.57, "HSE06": -2.52, "PBEsol": -2.6}, "initial-state_part_in_r²SCAN_eV": -1.35, "final-state_part_in_r²SCAN_eV": -1.22}], "in_r²SCAN": {"bader_charge_without_and_with_the_hole_e": [2.62, 2.36], "species'_gain_of_bader_electrons_with_the_hole": 0.39, "correction_for_the_hole's_images_already_included_eV": 2.71}}, {"line": "Cl 2p3/2", "atom": "Cl2", "which_is": "Cl in TaCl5, bonded to Ta, and to Zr of the surface", "atoms_like_it_with_itself": 1, "bond_lengths_ang": {"Ta": [2.53], "surface Zr": [2.8]}, "height_over_the_clean_face's_outermost_heavy_atom_ang": 1.5, "binding_energy_eV": {"r²SCAN": 203.41, "HSE06": 203.45, "PBEsol": 203.43}, "shifts": [{"from": "free TaCl5's Cl bonded to Ta (the mean of 5 such atoms, at 205.97 eV in r²SCAN, which lie from 205.54 to 206.26)", "eV": {"r²SCAN": -2.56, "HSE06": -2.55, "PBEsol": -2.53}, "initial-state_part_in_r²SCAN_eV": -1.5, "final-state_part_in_r²SCAN_eV": -1.06}], "in_r²SCAN": {"bader_charge_without_and_with_the_hole_e": [-0.66, 0.02], "species'_gain_of_bader_electrons_with_the_hole": 0.16, "correction_for_the_hole's_images_already_included_eV": 2.68}}, {"line": "Cl 2p3/2", "atom": "Cl3", "which_is": "Cl in TaCl5, bonded to Ta", "atoms_like_it_with_itself": 1, "bond_lengths_ang": {"Ta": [2.35]}, "height_over_the_clean_face's_outermost_heavy_atom_ang": 4.0, "binding_energy_eV": {"r²SCAN": 202.9, "HSE06": 202.95, "PBEsol": 202.94}, "shifts": [{"from": "free TaCl5's Cl bonded to Ta (the mean of 5 such atoms, at 205.97 eV in r²SCAN, which lie from 205.54 to 206.26)", "eV": {"r²SCAN": -3.07, "HSE06": -3.05, "PBEsol": -3.02}, "initial-state_part_in_r²SCAN_eV": -2.05, "final-state_part_in_r²SCAN_eV": -1.02}], "in_r²SCAN": {"bader_charge_without_and_with_the_hole_e": [-0.58, 0.09], "species'_gain_of_bader_electrons_with_the_hole": 0.25, "correction_for_the_hole's_images_already_included_eV": 2.92}}, {"line": "Cl 2p3/2", "atom": "Cl4", "which_is": "Cl in TaCl5, bonded to Ta", "atoms_like_it_with_itself": 3, "bond_lengths_ang": {"Ta": [2.39]}, "hydrogen_bonds": ["accepted from O, 2.48 Å from the H", "accepted from O, 2.16 Å from the H"], "height_over_the_clean_face's_outermost_heavy_atom_ang": 2.3, "binding_energy_eV": {"r²SCAN": 203.67, "HSE06": 203.72, "PBEsol": 203.7}, "shifts": [{"from": "free TaCl5's Cl bonded to Ta (the mean of 5 such atoms, at 205.97 eV in r²SCAN, which lie from 205.54 to 206.26)", "eV": {"r²SCAN": -2.29, "HSE06": -2.29, "PBEsol": -2.27}, "initial-state_part_in_r²SCAN_eV": -1.29, "final-state_part_in_r²SCAN_eV": -1.0}], "in_r²SCAN": {"bader_charge_without_and_with_the_hole_e": [-0.6, 0.06], "species'_gain_of_bader_electrons_with_the_hole": 0.17, "range_of_the_like_atoms'_initial-state_shifts_from_this_one_eV": [-0.17, 0.11], "correction_for_the_hole's_images_already_included_eV": 2.77}}, {"line": "Zr 3d5/2", "atom": "Zr5", "which_is": "surface Zr bonded to 6 O, and to Cl of the species", "atoms_like_it_with_itself": 1, "bond_lengths_ang": {"O": [2.01, 2.09, 2.16, 2.19, 2.22, 2.42], "species Cl": [2.8]}, "height_over_the_clean_face's_outermost_heavy_atom_ang": -1.2, "binding_energy_eV": {"r²SCAN": 186.6, "HSE06": 186.68, "PBEsol": 186.22}, "shifts": [{"from": "the substrate's own line", "eV": {"r²SCAN": 0.5, "HSE06": 0.55, "PBEsol": 0.43}, "initial-state_part_in_r²SCAN_eV": 0.49, "final-state_part_in_r²SCAN_eV": 0.01}], "in_r²SCAN": {"bader_charge_without_and_with_the_hole_e": [2.67, 2.7], "correction_for_the_hole's_images_already_included_eV": 2.39}}, {"line": "O 1s", "atom": "O6", "which_is": "surface O bonded to Zr, and to Ta of the species", "atoms_like_it_with_itself": 1, "bond_lengths_ang": {"Zr": [2.16], "species Ta": [1.83]}, "height_over_the_clean_face's_outermost_heavy_atom_ang": -0.1, "binding_energy_eV": {"r²SCAN": 535.01, "HSE06": 535.01, "PBEsol": 535.12}, "shifts": [{"from": "the substrate's own line", "eV": {"r²SCAN": 0.35, "HSE06": 0.38, "PBEsol": 0.29}, "initial-state_part_in_r²SCAN_eV": 0.46, "final-state_part_in_r²SCAN_eV": -0.11}], "in_r²SCAN": {"bader_charge_without_and_with_the_hole_e": [-1.17, -0.75], "correction_for_the_hole's_images_already_included_eV": 2.64}}, {"line": "O 1s", "atom": "O7", "which_is": "surface O bonded to H and 3 Zr", "atoms_like_it_with_itself": 1, "bond_lengths_ang": {"H": [0.97], "Zr": [2.24, 2.28, 2.42]}, "hydrogen_bonds": ["donated to Cl, 2.48 Å from the H"], "height_over_the_clean_face's_outermost_heavy_atom_ang": -0.7, "binding_energy_eV": {"r²SCAN": 536.63, "HSE06": 536.67, "PBEsol": 536.62}, "shifts": [{"from": "the substrate's own line", "eV": {"r²SCAN": 1.97, "HSE06": 2.04, "PBEsol": 1.79}, "initial-state_part_in_r²SCAN_eV": 1.11, "final-state_part_in_r²SCAN_eV": 0.86}], "in_r²SCAN": {"bader_charge_without_and_with_the_hole_e": [-1.37, -0.89], "correction_for_the_hole's_images_already_included_eV": 2.45}}], "agreement_of_the_functionals": {"shifts_whose_sign_they_agree_on": 7, "shifts_whose_sign_they_disagree_on": 0, "their_mean_span": "0.09 eV, or 5% of the shifts' mean size"}, "clean_face's_top_atoms'_binding_energies_in_r²SCAN_eV": ["O bonded to H and 2 Zr, 0.0 Å deep: 535.68", "O bonded to H and 2 Zr, 0.3 Å deep: 536.22", "Zr bonded to 7 O, 1.2 Å deep: 186.55", "O bonded to 3 Zr, 1.2 Å deep: 534.07", "Zr bonded to 6 O, 1.7 Å deep: 185.88", "O bonded to 4 Zr, 2.6 Å deep: 534.58", "Zr bonded to 7 O, 2.0 Å deep: 186.24", "O bonded to 3 Zr, 1.8 Å deep: 534.34", "O bonded to 3 Zr, 2.8 Å deep: 534.17"], "structure": {"about": "In Å, with z along the outward normal. The atoms with lines are numbered, and the rest of the species and the slab's nearest atoms follow.", "cell_ang": [[11.97, 0.0, 0.0], [-4.981, 11.115, 0.0], [0.0, 0.0, 25.0]], "atoms": ["Ta1 0.00 0.00 0.00", "Cl2 2.51 0.21 -0.20", "Cl3 0.34 -0.61 2.24", "Cl4 0.09 2.32 0.57", "Zr5 2.85 0.33 -2.98", "O6 0.11 0.26 -1.81", "O7 1.70 2.39 -2.40", "Cl 0.12 -2.37 -0.49", "Cl -2.34 0.04 -0.02", "H 1.52 2.40 -1.45", "O 3.89 -0.33 -4.57", "O 1.90 -1.53 -2.92", "O 1.16 0.63 -4.29", "Zr -0.19 -1.06 -3.50", "H -1.07 2.90 -1.16", "O 4.62 -0.62 -2.11", "O 4.22 2.08 -2.97", "H -1.36 -3.71 -1.45", "Zr 3.05 3.86 -3.42", "Zr -0.15 2.32 -3.72", "O -1.39 0.74 -3.86", "O 0.88 4.26 -4.07", "H 4.90 -0.46 -1.21", "O -1.25 3.13 -2.08", "O -2.07 -1.64 -3.02", "O -1.87 -4.28 -2.05", "O 2.95 3.42 -5.33", "Zr 5.66 -1.41 -3.78", "Zr -3.32 0.13 -3.41", "O 2.62 5.78 -3.00", "O 1.06 -5.06 -2.68"]}, "run_times": ["the ground state of a slab in VASP, in PBEsol and then r²SCAN and then HSE06, with its answer to a field (132 atoms): 3,726 s on 16 vCPUs (AMD EPYC).", "a core hole of a slab in VASP, in PBEsol and then r²SCAN and then HSE06, 7 runs (132 atoms): 1,730 to 2,540 s each on 16 vCPUs (AMD EPYC, Intel Xeon)."]}